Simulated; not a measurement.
{"formula": "Fe5Pd6Cu", "space_group": "Immm", "property": "Bader charges", "method": {"name": "r²SCAN, with Bader's analysis of the density", "program": "our DFT code", "known_error": "In our tests on over 100 crystals, our DFT code's and VASP's mean charges of an element differed by 0.01 e in the median, and by about 0.3 e at most, in perchlorates, where our DFT code's match a calculation with all the electrons."}, "notes": ["Sites are numbered by element in the order of the structure's list, and are given only where an element's atoms differ by 0.05 e or more.", "A Bader charge is not an oxidation state: in a salt it's usually smaller, and in an alloy it also counts how the atoms share the space.", "Our own script averages the atoms' charges, and gives any maximum of the density on a bond between two like atoms of a non-metal or metalloid to those atoms.", "Electrons between the atoms, as in an electride, count as an atom's unless the density has a maximum there.", "The remaining notes are on the crystal's structure and ground state.", "r²SCAN puts the magnetic metals Cr, Fe and Co too low in energy beside many of their compounds, so one that has been made can seem unstable, most of all where that element is among its competing phases.", "r²SCAN can give a metal moments that are too large, or that the real one lacks, and can choose the wrong order."], "structure": {"cell": {"a": 3.866, "b": 7.301, "c": 11.614}, "sites": [["Fe", "2a", 0, 0, 0], ["Fe", "4i", 0, 0, 0.3275], ["Fe", "4j", 0.5, 0, 0.1602], ["Pd", "4h", 0, 0.241, 0.5], ["Pd", "8l", 0, 0.254, 0.167], ["Cu", "2d", 0.5, 0, 0.5]], "relaxed_in": "r²SCAN", "starting_structure": "a calculated one from the Alexandria database"}, "values": {"mean_charges_e": {"Fe": 0.62, "Pd": -0.54, "Cu": 0.12}, "charges_of_unlike_sites_e": {"Fe1": 0.58, "Fe2": 0.69, "Fe3": 0.57}, "mean_basin_volumes_Å3": {"Fe": 11.0, "Pd": 16.2, "Cu": 11.4}}, "ground_state": {"method": "r²SCAN", "program": "our DFT code", "energy_above_hull_meV_per_atom": 19, "magnetic_order": "ferromagnetic"}, "run_times": {"this_property": ["Our DFT code, r²SCAN single point with Bader charges (12 atoms, 540 k-points, spin-polarised): 65 s on 16 vCPUs (AMD EPYC)."]}}